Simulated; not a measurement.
{"formula": "Pd3TlH", "space_group": "Pm-3m", "property": "Seebeck coefficient against doping and temperature", "of": {"carriers": "electrons"}, "method": {"name": "Boltzmann equation at a constant relaxation time, on r²SCAN's bands with spin–orbit coupling", "program": "The DFT code and BoltzTraP2 26.3.1", "known_error": "In our tests on six undoped semimetals at 300 K, it had the wrong sign in four, and missed the measured coefficients by 9 to 177 μV/K. In later tests with the DFT code on ScAs and WSi₂, whose bands overlap by over 1 eV, it had the right signs, and missed their small coefficients by up to 7 μV/K. Our only test on a doped crystal whose bands overlap by over 0.1 eV in r²SCAN was Cu₃SbSe₄, which is really a semiconductor, and there it missed measured coefficients by up to 340 μV/K."}, "notes": ["Each mass is that of one parabolic band with as many electrons and the same conductivity or Seebeck coefficient. Those are of the electrons alone, and count the undoped crystal's own among them.", "While one sign of carrier conducts, the coefficient depends on how the relaxation time changes with energy, and not on its length. The second set of values has scattering in proportion to the density of states, which in doped crystals missed measurements by more, nearly always falling short, and sometimes had the wrong sign. Among undoped semimetals it had the measured sign in CoSi, NbP, NbAs, TaAs and ScAs, but on r²SCAN's bands not in Fe₂VAl.", "Doping only moves the Fermi level in the static crystal's bands, which is crude at 10²¹ per cm³. Phonon drag and polarons are left out, and whether the crystal can be so doped or so heated isn't calculated."], "caution": "Some of these results are doubtful; see the notes after them.", "structure": {"cell": {"a": 4.091}, "sites": [["Pd", "3c", 0, 0.5, 0.5], ["Tl", "1a", 0, 0, 0], ["H", "1b", 0.5, 0.5, 0.5]], "relaxed_in": "r²SCAN", "starting_structure": "a calculated one from the Materials Project"}, "values": {"net_doping_per_cm3": [1e+18, 1e+19, 1e+20, 1e+21], "seebeck_coefficient_microvolt_per_K": {"300 K": [9, 8, 8, 7], "600 K": [17, 16, 16, 12], "900 K": [23, 23, 22, 14]}, "seebeck_coefficient_with_scattering_by_density_of_states_microvolt_per_K": {"300 K": [3, 3, 4, 11], "600 K": [7, 7, 8, 14], "900 K": [9, 9, 10, 15]}, "conductivity_over_relaxation_time_1e18_per_ohm_m_s": {"300 K": [140, 140, 140, 120], "600 K": [140, 140, 140, 120], "900 K": [140, 140, 140, 120]}, "undoped_seebeck_coefficient_microvolt_per_K": {"300 K": 9, "600 K": 17, "900 K": 23}, "undoped_seebeck_coefficient_with_scattering_by_density_of_states_microvolt_per_K": {"300 K": 3, "600 K": 7, "900 K": 9}, "undoped_conductivity_over_relaxation_time_1e18_per_ohm_m_s": {"300 K": 140, "600 K": 140, "900 K": 140}, "undoped_carriers_of_each_sign_per_cm3": {"300 K": 8.5e+20, "600 K": 8.8e+20, "900 K": 9.2e+20}, "fermi_level_above_the_conduction_band_bottom_eV": {"300 K": [0.67, 0.67, 0.69, 0.83], "600 K": [0.67, 0.67, 0.69, 0.83], "900 K": [0.68, 0.68, 0.69, 0.83]}, "conductivity_mass_in_electron_masses": {"300 K": [0.45, 0.45, 0.46, 0.52], "600 K": [0.46, 0.46, 0.46, 0.52], "900 K": [0.47, 0.47, 0.48, 0.54]}, "seebeck_mass_in_electron_masses": {"300 K": [0.5, 0.5, 0.51, 0.58], "600 K": [0.51, 0.51, 0.52, 0.59], "900 K": [0.53, 0.53, 0.54, 0.62]}, "overlap_of_these_bands_eV": 1.02}, "ground_state": {"method": "r²SCAN", "program": "dft", "energy_above_hull_meV_per_atom": 0, "magnetic_order": "none"}, "notes_on_the_results": {"notes": ["The undoped crystal's own electrons and holes change the coefficient by 10 μV/K or more up to 10²¹ per cm³ at 300 K, up to 10²¹ at 600 K and up to 10²¹ at 900 K, and the second set's often at heavier doping and lower temperature too. Those values, of which some even have their sign reversed, hang on the overlap, and on giving electrons and holes the same relaxation time. r²SCAN can close a real gap. HSE06 gives these bands no gap.", "The bands have an overlap of 1.02 eV, against an overlap of 1.62 eV without spin–orbit coupling. A narrow gap or an overlap can change much with the method, and these results with it.", "Within 0.3 eV of their bottom, the conduction bands have minima at R (one valley, shared by 2 bands). Valleys with a barrier of under 15 meV between them count as one.", "BoltzTraP2 interpolated the bands from 661 k-points that symmetry leaves distinct, and misses further points in and around the overlap by about 1 meV.", "If the real crystal has a gap, even HSE06 may leave it too narrow or closed, since the structure was relaxed without one, which can move the bonds that set it.", "The undoped values hang on the overlap, and the coefficient above all on the assumption that electrons and holes have the same relaxation time.", "No doping that was calculated gives the coefficient the carriers' own sign, so they have no power factor."]}, "run_times": {"this_property": ["r²SCAN+SOC single point with band energies (5 atoms, 686 k-points, bands at 35 k-points): 13 s on 4 vCPUs (AMD EPYC).", "r²SCAN+SOC single point with band energies, 3 runs (5 atoms, 686 k-points): from 9 s (bands at 162 k-points) to 13 s (bands at 243 k-points) on 16 vCPUs (AMD EPYC), summing to 33 s.", "BoltzTraP2, band interpolation and Boltzmann transport (5 atoms, 11 bands, 661 irreducible k-points): 58 s on 4 vCPUs (Intel Xeon).", "BoltzTraP2, band interpolation and search for valleys (5 atoms, 11 bands, 661 irreducible k-points): 40 s on 4 vCPUs (Intel Xeon).", "Together these used 16 vCPU-minutes."]}}